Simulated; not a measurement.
{"formula": "Rb2RhF6", "space_group": "P-3m1", "property": "electronic permittivity and Born charges", "method": {"name": "HSE06 perturbation theory, with the ions held, on the structure from r²SCAN, in its magnetic order", "program": "dft", "known_error": "In our tests of HSE06 on 15 magnetic insulators, beside four in which it gave no value or didn't finish, the electronic permittivity was typically 6% from the measured one, and no crystal's mean error was much over 10%, except in two compounds of Eu, whose values were 20 and 51% too high, but no tested crystal had a moment on a 4d or 5d metal."}, "notes": ["The indices and the reflectance, at normal incidence, hold well below the gap and above the vibrations, and the polarisability is by Clausius and Mossotti's relation. A single permittivity is a mean over directions, and the single index and the reflectance follow from the mean electronic permittivity. The principal indices are listed lowest first, and the birefringence is their spread.", "Tensors have x along a and y in the plane of a and b, and a Born tensor is that of the atom at its site's listed position, with a row for each direction of the field.", "The structure's stability wasn't tested in HSE06.", "The remaining notes are on the crystal's structure and ground state.", "r²SCAN can choose the wrong magnetic order, or give one to a crystal that really has none."], "caution": "Some of these results are doubtful; see the notes after them.", "structure": {"cell": {"a": 5.913, "c": 4.778}, "sites": [["Rb", "2d", "1/3", "2/3", 0.2899], ["Rh", "1a", 0, 0, 0], ["F", "6i", 0.1562, 0.8438, 0.7771]], "relaxed_in": "r²SCAN", "starting_structure": "a calculated one from the Materials Project"}, "values": {"electronic_permittivity": 2.37, "refractive_index": 1.54, "principal_refractive_indices": [1.518, 1.548, 1.548], "birefringence": 0.03, "reflectance_below_the_gap": 0.045, "electronic_polarisability_Å3_per_formula_unit": 10.8, "electronic_permittivity_tensor": [[2.4, 0, 0], [0, 2.4, 0], [0, 0, 2.3]], "born_charges_e": [{"site": "Rb", "mean": 1.32, "tensor": [[1.35, 0, 0], [0, 1.35, 0], [0, 0, 1.25]]}, {"site": "Rh", "mean": 3.29, "tensor": [[3.36, 0, 0], [0, 3.36, 0], [0, 0, 3.14]]}, {"site": "F", "mean": -0.99, "tensor": [[-1.22, 0.36, 0.45], [0.36, -0.8, -0.26], [0.47, -0.27, -0.94]]}]}, "ground_state": {"method": "r²SCAN", "program": "dft", "energy_above_hull_meV_per_atom": 0, "magnetic_order": "antiferromagnetic"}, "notes_on_the_results": {"notes": ["Where the gap without exact exchange is narrow or closed, as it is here, HSE06's electronic permittivity can be far off.", "The remaining notes are on the crystal's structure and ground state.", "Learned potentials relaxed some other structures of this formula and put them higher, and DFT didn't calculate them, so one may still be lower.", "Without a U, the gap in r²SCAN of a compound with moments on an open d shell can be several times too narrow.", "The ground state leaves out spin–orbit coupling, which is strong on Rh, and can change or remove the moments, and with them the order and any gap."]}, "run_times": {"this_property": ["HSE06 single point (18 atoms, 36 k-points, spin-polarised): 30 s on 16 vCPUs (AMD EPYC).", "HSE06 DFPT permittivity and Born charges with their ground state (18 atoms, 36 k-points, further k-points of its own for the field's response, spin-polarised): 9.0 min on 32 vCPUs (Intel Xeon).", "Together these used 4.9 vCPU-hours."]}}